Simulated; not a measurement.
{"formula": "Fe3Ni2Pt2", "space_group": "C2/m", "property": "magnetic ground state among collinear orders", "method": {"name": "r²SCAN", "program": "dft", "known_error": "On metals of V to Ni other than oxides and halides in our tests, it told rightly whether a magnet has a net moment or is an antiferromagnet in 82 of 96, made strong magnets' net moments 14% too large on average, and gave moments to 13 of 22 that have no magnetic order. Its competing phases and elements may have used any of our builds. Put on one zero, their energies agreed within 0.13 meV per atom in nine of ten, but about one magnetic run in fifty ended in another state."}, "notes": ["The moments are spins alone, and a site's is that within a sphere whose radius is about 0.4 of its atom's shortest bond.", "A label such as Fe1 counts that element's sites, in the structure's order.", "The values with spin–orbit coupling rest on a further run, with no atom moved and the spins started along c. All the others leave it out.", "Moments that are too large can reverse the polarisation's sign, as they do in iron.", "r²SCAN puts the magnetic metals Cr, Fe and Co too low in energy beside many of their compounds, so one that has been made can seem unstable, most of all where that element is among its competing phases.", "In our tests r²SCAN made most magnetic metals' net moments too large, a few by over half. A weak moment can be several times too large, and even a large one may not be real."], "caution": "Some of these results are doubtful; see the notes after them.", "structure": {"cell": {"a": 8.419, "b": 3.583, "c": 5.968, "beta": 98.5}, "sites": [["Fe", "2a", 0, 0, 0], ["Fe", "4i", 0.2897, 0, 0.8456], ["Ni", "4i", 0.1474, 0, 0.4288], ["Pt", "4i", 0.4249, 0, 0.2822]], "relaxed_in": "r²SCAN", "starting_structure": "a calculated one from the Alexandria database"}, "values": {"magnetic_order": "ferromagnetic", "kind_of_order_is_decided_in_this_method": true, "net_moment_μB_per_formula_unit": 11.27, "magnetisation_T": 1.48, "site_moments_μB": {"Fe1": 3.08, "Fe2": 3.15, "Ni": 0.77, "Pt": 0.41}, "spin_polarisation_at_fermi_level_percent": -55, "with_spin_orbit": {"sizes_of_spin_moments_μB": {"Fe": 3.12, "Ni": 0.76, "Pt": 0.41}, "net_spin_moment_μB_per_formula_unit": 11.22}, "without_it_on_the_same_k_points": {"sizes_of_spin_moments_μB": {"Fe": 3.13, "Ni": 0.78, "Pt": 0.41}, "net_spin_moment_μB_per_formula_unit": 11.28}, "list_of_orders": [{"order": "parallel spins", "energy_meV_per_magnetic_atom": 0}, {"order": "spins opposed in none of the Fe1–Fe2 pairs at 2.59 Å, none of the Fe2–Fe2 pairs at 2.72 Å and all at 4.46 Å", "energy_meV_per_magnetic_atom": 56}, {"order": "spins opposed in none of the Fe1–Fe2 pairs at 2.59 Å, all of the Fe2–Fe2 pairs at 2.72 Å and none at 4.46 Å", "energy_meV_per_magnetic_atom": 87}, {"order": "spins opposed in all of the Fe1–Fe2 pairs at 2.59 Å, none of the Fe2–Fe2 pairs at 2.72 Å and none at 4.46 Å", "energy_meV_per_magnetic_atom": 149}]}, "ground_state": {"method": "r²SCAN", "program": "dft", "energy_above_hull_meV_per_atom": 69}, "notes_on_the_results": {"notes": ["By their coarse meshes of k-points, the list's energies can be several meV off.", "The polarisation is averaged over about 0.1 eV, and is negative since it favours the minority spin.", "This is the lowest state found from 16 collinear starts. The list's distances and energies, per Fe or Ni atom, are from rougher runs with fewer k-points, on the structure relaxed from parallel spins. With the two compared states relaxed and with the full k-points, the best other state lies 53 meV per Fe or Ni atom higher. The list leaves out further states, from +113 up."]}}